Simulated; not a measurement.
{"formula": "YBe3P3", "space_group": "R-3", "property": "relaxed structure and formation energy", "method": {"name": "r²SCAN", "program": "dft", "known_error": "On compounds other than oxides and halides in our tests, it missed measured formation enthalpies by 0.06 eV per atom and volumes by 1.6% on average. Its competing phases and elements may have used any of our builds. Put on one zero, their energies agreed within 0.13 meV per atom in nine of ten, but about one magnetic run in fifty ended in another state."}, "notes": ["A learned potential took the relaxation's first steps, and DFT finished it. No distortion of lower symmetry was looked for, except any that an order of spins or orbitals brings, so the crystal may be unstable against one.", "The hull is built from a list of measured and predicted phases of these elements, in the same method. Most of those were relaxed by a learned potential and then loosely by DFT, which in a few left the potential's cell as it was.", "In our tests the cohesive energies of 22 transition metals missed by 0.4 eV per atom on average, and a compound carries its elements' errors in proportion.", "The formation energy is relative to hcp Y (ferromagnetic in r²SCAN, unlike the real metal; the moments lower that metal by about 40 meV per Y atom), hcp Be and black P (measured enthalpies usually start from red P or else from white P, which lies higher)."], "caution": "Some of these results are doubtful; see the notes after them.", "values": {"formation_energy_eV_per_atom": -0.78, "energy_above_hull_meV_per_atom": 0, "cohesive_energy_eV_per_atom": 4.45, "band_gap_eV": 0.56, "gap_is_direct": false, "least_direct_gap_eV": 1.25, "density_g_per_cm3": 3.04, "volume_Å3_per_atom": 16.28, "magnetic_order": "none", "dimensions_of_bonding": 3, "is_polar": false, "nearest_neighbours_Å": {"Be–P": 2.21, "Y–P": 2.79}, "neighbours": {"Y": "6 P at 2.79 Å, 6 Be (3 at 3.21 and 3 at 3.23 Å) and 3 Y at 3.69 Å [YP₆ octahedron, angles 83 to 97°]", "Be": "4 P (1 at 2.21, 2 at 2.23 and 1 at 2.24 Å), 3 Be (2 at 2.66 and 1 at 2.69 Å) and 2 Y at 3.21 and 3.23 Å [BeP₄ tetrahedron, angles 106 to 113°]", "P": "4 Be (1 at 2.21, 2 at 2.23 and 1 at 2.24 Å) and 2 Y at 2.79 Å"}, "lowest_mixture_of_other_formulas": [{"formula": "Be3P2", "space_group": "P4_2/nmc", "share_of_atoms": 0.714, "formation_energy_eV_per_atom": -0.331, "structure_is_by_analogy": true}, {"formula": "YP", "space_group": "Fm-3m", "share_of_atoms": 0.286, "formation_energy_eV_per_atom": -1.872, "structure_is_from": "the Materials Project"}], "energy_above_that_mixture_meV_per_atom": -9}, "structure": {"cell": {"a": 6.394, "c": 19.308}, "sites": [["Y", "6c", 0, 0, 0.1663], ["Be", "18f", 0.0018, 0.3361, 0.7084], ["P", "18f", 0.0008, 0.6692, 0.4075]], "relaxed_in": "r²SCAN", "before_relaxation": {"source": "a guess, made by putting other elements into another crystal's structure, and relaxing or resizing it with learned potentials", "space_group": "R-3", "cell": {"a": 6.416, "c": 19.23}, "sites": [["Y", "6c", 0, 0, 0.1661], ["Be", "18f", 0.0009, 0.3353, 0.708], ["P", "18f", 0.001, 0.6687, 0.4073]]}}, "notes_on_the_results": {"notes": ["With a gap as narrow as this crystal's, r²SCAN can put the wrong valley lowest, as it does in Ge.", "Through its 6 P, Y shares edges with 3 Y and 6 Be, and corners with 12 Be. Through its 4 P, Be shares edges with 2 Y and 3 Be, and corners with 4 Y and 6 Be (Be–P–Be 111 to 113°).", "Learned potentials relaxed some other structures of this formula and put them higher, and DFT didn't calculate them, so one may still be lower. The nearest is in space group P6_3/mmc, and is estimated to lie about 50 meV per atom higher.", "The relaxed crystal is itself among the listed phases, one built by analogy with a form of YBe₃As₃.", "No moments survive from a start with parallel spins.", "The band gap is indirect, from Γ to the zone-boundary point k = (0.5, 0, 0.5). The least direct gap lies at Γ. Here k is in the reciprocal axes of the conventional cell.", "At its size, the gap in r²SCAN is typically 20 to 40% too narrow, by our tests, and can be under half the real one."]}, "run_times": {"relaxation_and_ground_state": ["The learned potential PET-MAD, first guess at the structure, which DFT may not use (14 atoms): 11 s on 4 vCPUs (AMD EPYC).", "r²SCAN single point, 3 runs (14 atoms): from 6 s (196 k-points) to 17 s (50 k-points, spin-polarised) on 4 vCPUs, summing to 33 s.", "r²SCAN relaxation (14 atoms, 98 k-points, 6 steps): 17 s on 16 vCPUs (Intel Xeon).", "r²SCAN single point with band energies (14 atoms, 100 k-points, bands at 113 k-points): 4 s on 16 vCPUs (AMD EPYC).", "r²SCAN single point with band energies (14 atoms, 100 k-points, bands at 25 k-points): 5 s on 4 vCPUs (AMD EPYC).", "Together these used 8.9 vCPU-minutes."]}}